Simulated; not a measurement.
{"formula": "PbAl(OH)2F3", "space_group": "P-1", "property": "electric field gradients and quadrupole couplings", "method": {"name": "r²SCAN+rVV10", "program": "dft", "known_error": "In our tests on 74 crystals, 83 quadrupole couplings of various elements lay typically 10% from the measured ones, and within 25% four times in five, though small ones can be far off."}, "notes": ["The gradients are for atoms at rest. Vzz is the tensor's principal value of largest size. A coupling is the size of eQVzz/h, for the isotope's tabulated quadrupole moment Q (Stone, IAEA, INDC(NDS)-0833, 2021). A site's number counts its element's sites in the structure's order.", "Spin–orbit coupling is left out, which can move the gradients at and beside Pb. In our tests it moved some heavy elements' by next to nothing, and Bi's in Bi₂Se₃ by over half.", "We haven't compared a gradient at Pb with measurement, so the known error doesn't cover it.", "Our tests had no ²H. Where water or a CH₃, NH₃ or NH₄ group turns, a measured coupling is an average, and can be far smaller.", "The remaining notes are on the crystal's structure and ground state.", "The gap in r²SCAN+rVV10 is typically 20 to 30% too narrow, by our tests.", "With spin–orbit coupling a gap in r²SCAN+rVV10 is usually too narrow, so it needn't be nearer the real one than the gap without."], "caution": "Some of these results are doubtful; see the notes after them.", "structure": {"cell": {"a": 5.047, "b": 6.154, "c": 6.784, "alpha": 104.53, "beta": 90.45, "gamma": 107.56}, "sites": [["Pb", "2i", 0.2034, 0.3164, 0.1913], ["Al", "2i", 0.1622, 0.1884, 0.6726], ["O", "2i", 0.0975, 0.8573, 0.5501], ["O", "2i", 0.0996, 0.8962, 0.1417], ["H", "2i", 0.2668, 0.8116, 0.5286], ["H", "2i", 0.2735, 0.8576, 0.1434], ["F", "2i", 0.2016, 0.4966, 0.773], ["F", "2i", 0.4233, 0.2002, 0.8625], ["F", "2i", 0.4388, 0.259, 0.5071]], "relaxed_in": "r²SCAN+rVV10", "starting_structure": "a measured one from the Crystallography Open Database"}, "values": {"sites": {"Pb": {"Vzz_1e21_V_per_m2": -18.7, "asymmetry": 0.78}, "Al": {"Vzz_1e21_V_per_m2": 0.28, "asymmetry": 0.92, "Vzz_axis": "at 68° to its shortest bond (to F)", "isotope": "27Al", "quadrupole_coupling_size_MHz": 0.993, "highest_NQR_line_MHz": 0.266}, "O1": {"Vzz_1e21_V_per_m2": 9.65, "asymmetry": 0.25, "isotope": "17O", "quadrupole_coupling_size_MHz": 5.97, "highest_NQR_line_MHz": 1.77}, "O2": {"Vzz_1e21_V_per_m2": 9.2, "asymmetry": 0.21, "isotope": "17O", "quadrupole_coupling_size_MHz": 5.69, "highest_NQR_line_MHz": 1.69}, "H1": {"Vzz_1e21_V_per_m2": 3.48, "asymmetry": 0.04, "isotope": "2H", "quadrupole_coupling_size_MHz": 0.241, "highest_NQR_line_MHz": 0.183}, "H2": {"Vzz_1e21_V_per_m2": 3.58, "asymmetry": 0.03, "isotope": "2H", "quadrupole_coupling_size_MHz": 0.248, "highest_NQR_line_MHz": 0.188}, "F1": {"Vzz_1e21_V_per_m2": 5.73, "asymmetry": 0.6}, "F2": {"Vzz_1e21_V_per_m2": 5.07, "asymmetry": 0.7}, "F3": {"Vzz_1e21_V_per_m2": 5.51, "asymmetry": 0.69}}}, "ground_state": {"method": "r²SCAN+rVV10", "program": "dft", "energy_above_hull_meV_per_atom": 0, "magnetic_order": "none"}, "notes_on_the_results": {"notes": ["By Löwdin's projections, Al's p orbital along the axis of Vzz holds 0.38 electrons, and the two across it 0.40 each on average. These counts move charge from anions to cations, so they compare only between sites with like neighbours, and to about 0.03 electron. In our tests an imbalance of under 0.2 electron followed the gradient poorly.", "Where the asymmetry is near 1, Vzz's sign and axis say little."]}, "run_times": {"this_property": ["r²SCAN+rVV10 single point with electric field gradients (18 atoms, 216 k-points): 12 s on 16 vCPUs (AMD EPYC).", "r²SCAN+rVV10 single point (18 atoms, 216 k-points): 18 s on 16 vCPUs (AMD EPYC).", "Together these used 8.0 vCPU-minutes."]}}